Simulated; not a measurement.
{"formula": "Fe2As", "space_group": "P4/nmm", "property": "shifts of the vibrations at Γ with pressure", "method": {"name": "harmonic modes at Γ, from force constants by displacements in r²SCAN, in cells with 2% less and more volume, with the shape and atoms relaxed, in the same magnetic order", "program": "The DFT code, with our own scripts for the modes and their slopes", "known_error": "In our only test on a metal, Sb, the slope was nearly twice the measured one, while in 14 insulators without moments, half of 62 measured slopes, all under 10 cm⁻¹ per GPa, were met within 0.4."}, "notes": ["A Grüneisen parameter is −d ln ν/d ln V, and a slope is that times the frequency over the bulk modulus, both at zero pressure and 0 K.", "In our tests, two codes' Grüneisen parameters differed by up to 0.15 for lines above 170 cm⁻¹, and mostly by up to 0.4 for those from 90 to 150, and none under 90 was compared. For a line near 90 cm⁻¹ that pressure softens fast, they were −5.9 and −4.4.", "In our tests on 20 non-magnetic metals in r²SCAN, 1.5 times the k-points along each axis changed the highest line's Grüneisen parameter by 3% or less in 18, and by 10 and 14% in the other two.", "The k-points can move a metal's low modes far: in our tests a denser mesh raised one by half in one metal, and made a large imaginary one real in another.", "The remaining notes are on the crystal's structure and ground state.", "r²SCAN puts the magnetic metals Cr, Fe and Co too low in energy beside many of their compounds, so one that has been made can seem unstable, most of all where that element is among its competing phases.", "r²SCAN can give a metal moments that are too large, or that the real one lacks, and can choose the wrong order."], "caution": "Some of these results are doubtful; see the notes after them.", "values": {"highest_mode_slope_cm-1_per_GPa": 2.6, "highest_mode_gruneisen_parameter": 0.98, "least_gruneisen_parameter_of_modes_from_50_cm-1": -0.9, "modes": [{"frequency_cm-1": 107, "symmetry": "Eg", "allowed_in": "Raman", "gruneisen_parameter": -0.1, "slope_cm-1_per_GPa": -0.1, "kinetic_energy_and_motion": "Fe 69%, As 31%"}, {"frequency_cm-1": 151, "symmetry": "Eg", "allowed_in": "Raman", "gruneisen_parameter": 2.1, "slope_cm-1_per_GPa": 3.0, "kinetic_energy_and_motion": "As 58%, Fe 42%; stretches Fe–As"}, {"frequency_cm-1": 152, "symmetry": "A1g", "allowed_in": "Raman", "gruneisen_parameter": -0.9, "slope_cm-1_per_GPa": -1.3, "kinetic_energy_and_motion": "Fe 66%, As 34%"}, {"frequency_cm-1": 167, "symmetry": "Eu", "allowed_in": "infrared", "gruneisen_parameter": 1.0, "slope_cm-1_per_GPa": 1.5, "kinetic_energy_and_motion": "Fe 73%, As 27%; stretches Fe–As"}, {"frequency_cm-1": 201, "symmetry": "B1g", "allowed_in": "Raman", "gruneisen_parameter": 0.98, "slope_cm-1_per_GPa": 1.8, "kinetic_energy_and_motion": "Fe 100%"}, {"frequency_cm-1": 212, "symmetry": "Eu", "allowed_in": "infrared", "gruneisen_parameter": 0.81, "slope_cm-1_per_GPa": 1.6, "kinetic_energy_and_motion": "Fe 67%, As 33%"}, {"frequency_cm-1": 214, "symmetry": "A2u", "allowed_in": "infrared", "gruneisen_parameter": 2.45, "slope_cm-1_per_GPa": 4.9, "kinetic_energy_and_motion": "Fe 57%, As 43%"}, {"frequency_cm-1": 223, "symmetry": "A1g", "allowed_in": "Raman", "gruneisen_parameter": 2.03, "slope_cm-1_per_GPa": 4.2, "kinetic_energy_and_motion": "As 66%, Fe 34%"}, {"frequency_cm-1": 272, "symmetry": "Eg", "allowed_in": "Raman", "gruneisen_parameter": 1.33, "slope_cm-1_per_GPa": 3.4, "kinetic_energy_and_motion": "Fe 89%"}, {"frequency_cm-1": 281, "symmetry": "A2u", "allowed_in": "infrared", "gruneisen_parameter": 0.98, "slope_cm-1_per_GPa": 2.6, "kinetic_energy_and_motion": "Fe 84%, As 16%"}], "bulk_modulus_GPa": 107, "percent_change_of_axes_for_1_percent_of_volume": {"a": 0.39, "c": 0.22}}, "measured": ["Measured: bulk modulus 168.6 GPa (high-pressure synchrotron X-ray diffraction)."], "structure": {"origin_choice": 2, "cell": {"a": 3.83, "c": 5.72}, "sites": [["Fe", "2a", 0.75, 0.25, 0], ["Fe", "2c", 0.25, 0.25, 0.2793], ["As", "2c", 0.25, 0.25, 0.7186]], "relaxed_in": "r²SCAN", "starting_structure": "a measured one from the Crystallography Open Database"}, "ground_state": {"method": "r²SCAN", "program": "dft", "energy_above_hull_meV_per_atom": 42, "magnetic_order": "antiferromagnetic"}, "notes_on_the_results": {"notes": ["If it's really a metal, free electrons largely hide the infrared lines.", "A separate calculation of its harmonic spectrum, by frozen waves, found no imaginary mode at its own wavevectors.", "The remaining notes are on the crystal's structure and ground state.", "Its volume ends 7% larger than in the measured structure from which it began, which is beyond the usual error.", "Learned potentials relaxed some other structures of this formula and put them higher, and DFT didn't calculate them, so one may still be lower."]}, "run_times": {"this_property": ["r²SCAN relaxation in a fixed cell, 5 runs (12 atoms, 486 k-points, spin-polarised): from 14 s (3 steps) to 18 s (4 steps) on 16 vCPUs (AMD EPYC), summing to 78 s.", "r²SCAN finite-difference Γ-point phonons with their ground state, 3 runs (12 atoms, 486 k-points, spin-polarised): 8.4 to 15 min each on 16 vCPUs, summing to 38 min.", "Together these used 10 vCPU-hours."]}}